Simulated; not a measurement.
{"formula": "LaCo2Ge2", "space_group": "I4/mmm", "property": "electric field gradients and quadrupole couplings", "method": {"name": "r²SCAN", "program": "dft", "known_error": "In our tests on 74 crystals, none a known magnet or with a U, 83 quadrupole couplings lay typically 10% from the measured ones, but small ones can be far off, and in four salts with nearly degenerate d orbitals Fe's Mössbauer splittings were mostly 1.6 to 3 times too large."}, "notes": ["The gradients are for atoms at rest. Vzz is the tensor's principal value of largest size. A coupling is the size of eQVzz/h, for the isotope's tabulated quadrupole moment Q (Stone, IAEA, INDC(NDS)-0833, 2021).", "The gradients are those of the magnetic state, whose order, uneven filling of the orbitals or slight distortion can give a site a gradient or an asymmetry that the structure's symmetry forbids. Where it makes a site's atoms differ, the largest is given. An NQR line leaves out the hyperfine field of that order, which would split it.", "The remaining notes are on the crystal's structure and ground state.", "r²SCAN can give a metal moments that are too large, or that the real one lacks, and can choose the wrong order."], "caution": "Some of these results are doubtful; see the notes after them.", "structure": {"cell": {"a": 4.141, "c": 10.112}, "sites": [["La", "2a", 0, 0, 0], ["Co", "4d", 0, 0.5, 0.25], ["Ge", "4e", 0, 0, 0.3621]], "relaxed_in": "r²SCAN", "starting_structure": "a calculated one from the Materials Project"}, "values": {"sites": {"La": {"Vzz_1e21_V_per_m2": -5.18, "asymmetry": 0.15, "isotope": "139La", "quadrupole_coupling_size_MHz": 25.8, "highest_NQR_line_MHz": 5.52}, "Co": {"Vzz_1e21_V_per_m2": -3.2, "asymmetry": 0.67, "Vzz_axis": "along c", "isotope": "59Co", "quadrupole_coupling_size_MHz": 32.5, "highest_NQR_line_MHz": 6.63}, "Ge": {"Vzz_1e21_V_per_m2": 9.76, "asymmetry": 0.08, "isotope": "73Ge", "quadrupole_coupling_size_MHz": 46.2, "highest_NQR_line_MHz": 7.7}}}, "ground_state": {"method": "r²SCAN", "program": "dft", "energy_above_hull_meV_per_atom": 0, "magnetic_order": "antiferromagnetic"}, "notes_on_the_results": {"notes": ["By Löwdin's projections, Co's d orbitals hold 7.90 electrons, and dxy + dx²−y² − (dxz + dyz)/2 − dz² is −0.17, with z along the axis of Vzz. These counts move charge from anions to cations, so they compare only between sites with like neighbours, and to about 0.03 electron. A positive imbalance makes Vzz more positive, but uneven p orbitals, which aren't counted, often outweigh it.", "At La and Ge, a coarser mesh of k-points may change the gradient by up to a quarter, or by 0.04 × 10²¹ V/m² where it is small.", "The remaining notes are on the crystal's structure and ground state.", "In its magnetic order, a distortion strains the crystal by up to 1.2%, which is averaged out in the structure that is given."]}, "run_times": {"this_property": ["r²SCAN single point with electric field gradients, 2 runs (10 atoms, spin-polarised): 38 s (1,152 k-points) and 2.6 min (2,352 k-points) on 16 vCPUs.", "r²SCAN single point (10 atoms, 576 k-points, spin-polarised): 48 s on 16 vCPUs (AMD EPYC).", "Together these used 65 vCPU-minutes."]}}